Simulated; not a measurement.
{"material": "amorphous SiO₂/largely crystalline HfO₂ with an oxide layer of 50% Cs and 50% Tl", "family": "dipole layers between amorphous silica and largely crystalline hafnia", "design": {"dopant": "Tl", "codopant": "Cs", "share": 50}, "added_cations_1e14_per_cm2": {"Cs": 3.63, "Tl": 3.63}, "method": "Learned potentials made this structure. NEP89 quenched the two films, and PET-MAD relaxed them, and then, with every mass set to 25 u, melted the middle of the stack at 5000 K, held it at 3200 K for 4.5 ps, cooled it to 1400 K in 9 ps and then to 100 K, and relaxed it. r²SCAN at 500 eV (PAW, Γ point, dipole correction) then relaxed it for up to 12 steps, towards 0.12 eV/Å. Atoms tagged 0 stayed where the potentials put them, and those tagged 2 moved as one body. The undoped stacks' and crystalline oxides' values were calculated beforehand in the DFT code, with the same PAW files. A threshold shift is the vacuum step of a blank, which is the same stack with a layer of HfO₂, less this stack's.", "check_against_measurements": "This method missed its check: for six elements, differences between mean shifts were 0.32 V off, where 0.25 was allowed and predicting no change gives 0.44. That supports a large change's direction, and not its size. The other quantities are unchecked. No measured shift was compared for Cs. No measured shift was compared for Tl.", "limits": "There is no silicon channel, gate metal or fixed charge, and the layer was put at the interface by hand. The potentials have no explicit long-range electrostatics. PET-MAD's energies favour large dipoles more than r²SCAN's do, so it probably exaggerates differences between layers. The slab's free faces can set its gap. The melt's height is fixed by an assumed volume for each oxide, which the added thickness mostly repeats.", "note": "This is one small glass. Its step scatters from glass to glass by 0.6 to 1.2 V, depending on the layer, so only the mean of many is a prediction. A state's shares are as the DFT code divides it among the atoms, and another division would give other shares.", "zero_of_the_shifts": "The blank only adds HfO₂ to HfO₂, which should shift nothing, yet its vacuum step lies 0.26 ± 0.05 V from that of the stack with no layer, for an unknown cause. So the zero of these shifts is unsure by about that much, and those from the blank were mostly more negative than the measured ones.", "threshold_shift_of_all_cells_V": {"mean": -1.722, "standard_error": 0.103, "cells": 122, "mean_from_the_stack_with_no_layer": -1.457}, "r2SCAN": {"vacuum_step_hafnia_less_silica_eV": 0.442, "slab_gap_eV": 3.115, "highest_filled_state_shares": {"Si": 0.01, "O": 0.62, "Hf": 0.04, "Cs": 0.01, "Tl": 0.33}, "lowest_empty_state_shares": {"Si": 0.1, "O": 0.47, "Hf": 0.02, "Cs": 0.08, "Tl": 0.33}, "threshold_shift_V": -1.986, "largest_force_left_eV_per_angstrom": 0.086, "dopants": {"Cs": {"effective_coordination_number": 4.66, "oxygen_bond_angstrom": 3.073, "share_of_its_oxygens_on_Si": 0.44, "share_of_its_oxygens_on_Hf": 0.56}, "Tl": {"effective_coordination_number": 2.73, "oxygen_bond_angstrom": 2.551, "share_of_its_oxygens_on_Si": 0.2, "share_of_its_oxygens_on_Hf": 0.8}}, "Si_O_Si_bridges": 47, "oxygens_on_one_Si": 2, "O_O_bonds": 0}, "structure_from_the_learned_potentials": {"cell_angstrom": [10.5, 10.5, 30.0], "elements": "Si O Si Si Si O O O O Si O O Si O O O O O Si O O Si O O Si Si O Si O Si O O O O Si O O Si O Si O O O Si Si O Si Si Si O Si O O O Si O O O O O O O O Si O O O O O Si O O Hf O Hf O O O O O O Hf O O O Hf Hf O Hf O O Hf Hf Hf O O Hf O Hf O O Hf Hf Hf O Hf O O O Hf O O Hf Hf Hf O O O O O O Hf O O Hf O O O O O O O O O O Hf O O Hf Hf O O O O O Cs Tl Tl Tl O O Cs Cs Cs O Tl", "tags": "000010011100010000011100110110011101101110000110110000111001101111001000221212122212212122222111211121122122221122122121122111222221111112111111111111111111", "positions_angstrom": [[8.664, 9.329, 6.362], [10.185, 8.838, 6.302], [7.684, 6.596, 6.216], [7.259, 2.282, 8.642], [7.763, 8.855, 11.739], [2.057, 10.131, 6.284], [5.978, 1.662, 7.848], [2.604, 5.676, 11.516], [4.294, 7.628, 12.07], [2.828, 2.369, 9.215], [9.453, 3.037, 5.369], [3.985, 9.291, 7.759], [4.941, 5.082, 6.389], [10.136, 10.449, 9.625], [10.035, 4.465, 7.618], [1.264, 8.725, 8.347], [8.048, 9.364, 7.883], [1.68, 3.224, 8.415], [7.469, 8.053, 8.682], [3.781, 10.346, 12.428], [3.546, 7.346, 9.618], [2.443, 0.486, 11.663], [6.226, 5.941, 5.872], [8.746, 0.332, 5.752], [5.251, 4.416, 9.333], [3.87, 6.494, 10.961], [8.416, 2.32, 7.526], [9.129, 0.778, 10.599], [4.134, 3.275, 9.445], [5.539, 1.998, 6.302], [4.389, 0.881, 6.032], [0.113, 6.093, 12.405], [0.055, 8.069, 10.724], [7.827, 1.384, 9.852], [3.386, 0.126, 7.073], [2.621, 1.798, 10.72], [0.502, 4.977, 10.051], [2.026, 5.938, 6.236], [8.542, 10.273, 11.734], [4.779, 9.186, 11.845], [6.726, 3.703, 9.299], [6.88, 1.986, 5.379], [7.811, 8.13, 5.614], [4.512, 8.522, 9.06], [0.859, 4.606, 8.532], [9.913, 1.974, 11.332], [0.315, 2.292, 12.682], [1.22, 8.806, 6.726], [1.072, 5.11, 11.556], [5.084, 5.431, 10.622], [9.922, 4.499, 5.989], [8.8, 5.603, 5.594], [1.813, 5.718, 7.837], [5.887, 7.891, 8.541], [10.286, 7.714, 12.333], [1.127, 3.68, 12.282], [6.305, 9.171, 12.426], [4.932, 5.23, 7.992], [3.539, 5.602, 5.77], [1.952, 9.793, 10.693], [1.45, 1.077, 12.8], [0.9, 5.006, 5.473], [4.863, 9.536, 10.269], [0.718, 9.229, 9.801], [7.714, 8.212, 10.256], [8.624, 7.789, 12.592], [4.967, 3.49, 6.078], [1.839, 7.519, 5.983], [0.509, 8.586, 13.407], [8.409, 1.913, 5.955], [7.998, 6.759, 7.83], [3.024, 1.074, 8.316], [6.313, 5.226, 23.105], [7.424, 3.476, 22.815], [7.134, 8.738, 19.108], [10.146, 10.474, 22.617], [9.282, 2.035, 19.79], [7.755, 1.727, 24.629], [2.552, 9.094, 16.999], [4.946, 1.723, 24.581], [10.145, 3.469, 22.613], [3.648, 10.473, 24.204], [9.205, 4.914, 19.954], [2.176, 10.472, 22.812], [7.426, 10.478, 22.816], [6.256, 3.604, 17.067], [1.061, 1.723, 23.094], [6.084, 5.342, 21.009], [1.063, 8.723, 23.097], [2.504, 8.724, 24.627], [2.504, 1.726, 24.62], [8.901, 3.473, 24.202], [1.063, 5.222, 23.095], [2.752, 4.909, 18.304], [3.466, 8.909, 20.199], [9.982, 2.483, 13.987], [6.314, 8.727, 23.103], [4.45, 3.819, 18.083], [10.231, 6.813, 20.446], [1.264, 3.663, 18.8], [4.897, 10.476, 22.621], [4.526, 6.948, 20.43], [7.416, 1.487, 19.283], [8.9, 10.476, 24.204], [7.757, 5.224, 24.631], [1.979, 8.536, 18.747], [10.198, 1.724, 24.574], [4.947, 5.225, 24.58], [2.175, 6.973, 22.813], [6.31, 1.726, 23.104], [7.694, 8.555, 17.261], [3.21, 6.838, 18.768], [3.649, 6.972, 24.205], [3.646, 3.473, 24.204], [4.694, 10.5, 20.537], [10.144, 6.972, 22.613], [4.947, 8.723, 24.577], [3.793, 1.733, 20.071], [2.504, 5.223, 24.626], [0.48, 7.164, 18.632], [6.199, 1.605, 21.004], [8.903, 6.974, 24.205], [7.757, 8.73, 24.631], [3.669, 5.004, 20.389], [4.856, 3.401, 20.406], [8.46, 10.166, 19.751], [4.896, 6.974, 22.62], [10.199, 5.221, 24.57], [4.896, 3.474, 22.622], [2.176, 3.475, 22.809], [10.199, 8.719, 24.573], [8.348, 7.293, 19.931], [0.605, 8.69, 20.901], [2.194, 5.085, 16.467], [7.277, 1.906, 17.338], [7.37, 5.485, 19.443], [0.951, 5.293, 21.03], [7.425, 6.977, 22.82], [10.327, 0.141, 20.409], [0.123, 3.48, 20.393], [5.916, 3.882, 15.23], [5.957, 8.714, 20.987], [0.963, 1.708, 21.041], [7.404, 5.194, 17.453], [0.957, 10.351, 18.847], [8.712, 0.154, 15.246], [2.437, 1.073, 17.403], [9.3, 7.054, 16.604], [2.063, 7.597, 15.028], [5.931, 10.446, 18.938], [6.668, 3.467, 19.37], [5.351, 7.179, 16.114], [3.342, 3.359, 14.384], [7.762, 4.411, 13.047], [5.905, 7.0, 18.984], [0.011, 3.923, 16.454]]}, "structure_after_r2SCAN": {"cell_angstrom": [10.5, 10.5, 30.0], "elements": "Si O Si Si Si O O O O Si O O Si O O O O O Si O O Si O O Si Si O Si O Si O O O O Si O O Si O Si O O O Si Si O Si Si Si O Si O O O Si O O O O O O O O Si O O O O O Si O O Hf O Hf O O O O O O Hf O O O Hf Hf O Hf O O Hf Hf Hf O O Hf O Hf O O Hf Hf Hf O Hf O O O Hf O O Hf Hf Hf O O O O O O Hf O O Hf O O O O O O O O O O Hf O O Hf Hf O O O O O Cs Tl Tl Tl O O Cs Cs Cs O Tl", "tags": "000010011100010000011100110110011101101110000110110000111001101111001000221212122212212122222111211121122122221122122121122111222221111112111111111111111111", "positions_angstrom": [[8.664, 9.329, 6.362], [10.185, 8.838, 6.302], [7.684, 6.596, 6.216], [7.259, 2.282, 8.642], [7.807, 8.85, 11.741], [2.057, 10.131, 6.284], [5.978, 1.662, 7.848], [2.623, 5.66, 11.47], [4.311, 7.631, 12.041], [2.825, 2.364, 9.224], [9.453, 3.037, 5.369], [3.985, 9.291, 7.759], [4.941, 5.082, 6.389], [10.148, 10.445, 9.594], [10.035, 4.465, 7.618], [1.264, 8.725, 8.347], [8.048, 9.364, 7.883], [1.68, 3.224, 8.415], [7.469, 8.053, 8.682], [3.807, 10.345, 12.41], [3.545, 7.341, 9.597], [2.453, 0.452, 11.659], [6.226, 5.941, 5.872], [8.746, 0.332, 5.752], [5.247, 4.416, 9.333], [3.877, 6.501, 10.945], [8.416, 2.32, 7.526], [9.154, 0.778, 10.579], [4.131, 3.276, 9.443], [5.539, 1.998, 6.302], [4.389, 0.881, 6.032], [0.12, 6.061, 12.373], [0.06, 8.04, 10.686], [7.841, 1.39, 9.843], [3.386, 0.126, 7.073], [2.638, 1.773, 10.717], [0.501, 4.962, 10.047], [2.026, 5.938, 6.236], [8.575, 10.27, 11.703], [4.813, 9.187, 11.839], [6.724, 3.705, 9.281], [6.88, 1.986, 5.379], [7.811, 8.13, 5.614], [4.512, 8.522, 9.06], [0.859, 4.606, 8.532], [9.957, 1.981, 11.277], [0.343, 2.276, 12.65], [1.22, 8.806, 6.726], [1.099, 5.089, 11.551], [5.097, 5.438, 10.609], [9.922, 4.499, 5.989], [8.8, 5.603, 5.594], [1.813, 5.718, 7.837], [5.887, 7.891, 8.541], [10.347, 7.694, 12.312], [1.182, 3.651, 12.252], [6.338, 9.156, 12.4], [4.932, 5.23, 7.992], [3.539, 5.602, 5.77], [1.968, 9.775, 10.671], [1.448, 1.037, 12.781], [0.9, 5.006, 5.473], [4.871, 9.537, 10.258], [0.719, 9.22, 9.801], [7.734, 8.199, 10.252], [8.691, 7.805, 12.593], [4.967, 3.49, 6.078], [1.839, 7.519, 5.983], [0.677, 8.542, 13.313], [8.409, 1.913, 5.955], [7.998, 6.759, 7.83], [3.024, 1.074, 8.316], [7.026, 4.835, 22.726], [8.137, 3.085, 22.436], [7.833, 8.357, 18.725], [10.859, 10.083, 22.238], [9.968, 1.647, 19.392], [8.468, 1.336, 24.25], [3.145, 8.534, 16.57], [5.659, 1.332, 24.202], [10.858, 3.078, 22.234], [4.361, 10.082, 23.825], [9.902, 4.528, 19.55], [2.889, 10.082, 22.433], [8.139, 10.087, 22.436], [6.864, 3.239, 16.705], [1.774, 1.332, 22.715], [6.808, 4.952, 20.626], [1.776, 8.332, 22.717], [3.217, 8.333, 24.247], [3.216, 1.335, 24.241], [9.613, 3.082, 23.823], [1.776, 4.831, 22.716], [3.403, 4.575, 18.023], [4.176, 8.566, 19.801], [9.997, 2.471, 13.937], [7.026, 8.336, 22.724], [5.095, 3.47, 17.791], [10.93, 6.417, 20.064], [1.985, 3.209, 18.471], [5.61, 10.085, 22.242], [5.245, 6.585, 20.071], [8.096, 1.113, 18.881], [9.613, 10.085, 23.824], [8.47, 4.833, 24.252], [2.656, 8.149, 18.37], [10.911, 1.333, 24.194], [5.66, 4.834, 24.2], [2.888, 6.582, 22.434], [7.023, 1.336, 22.725], [8.323, 8.176, 16.853], [3.937, 6.482, 18.443], [4.362, 6.581, 23.826], [4.359, 3.082, 23.825], [5.414, 10.112, 20.173], [10.856, 6.581, 22.234], [5.66, 8.332, 24.197], [4.488, 1.349, 19.697], [3.216, 4.832, 24.246], [1.231, 6.703, 18.269], [6.903, 1.233, 20.616], [9.616, 6.583, 23.825], [8.47, 8.339, 24.251], [4.377, 4.641, 20.072], [5.561, 3.041, 20.041], [9.167, 9.789, 19.3], [5.608, 6.583, 22.241], [10.911, 4.83, 24.191], [5.608, 3.083, 22.242], [2.888, 3.084, 22.429], [10.912, 8.328, 24.193], [9.061, 6.907, 19.502], [1.305, 8.298, 20.507], [2.869, 4.738, 16.18], [7.906, 1.548, 16.948], [8.068, 5.106, 19.046], [1.651, 4.892, 20.64], [8.138, 6.586, 22.441], [11.015, -0.254, 20.027], [0.789, 3.08, 20.046], [6.34, 3.549, 14.922], [6.672, 8.331, 20.603], [1.65, 1.31, 20.659], [8.06, 4.812, 17.04], [1.638, 9.977, 18.456], [10.038, -0.14, 15.469], [3.269, 0.987, 17.427], [9.786, 6.632, 16.144], [2.408, 7.11, 14.816], [6.627, 10.06, 18.558], [7.345, 3.095, 18.971], [5.793, 7.017, 15.828], [3.8, 3.1, 14.01], [7.909, 4.297, 12.775], [6.607, 6.618, 18.606], [0.56, 3.65, 16.256]]}, "run_times": ["melt and quench of 2 cells with the learned potential PET-MAD, 64 runs (156 atoms): 1,880 to 4,487 s each on 4 vCPUs (AMD EPYC, Intel Xeon).", "r²SCAN relaxation, 124 runs (156 atoms): 123 to 1,184 s each on 16 vCPUs (AMD EPYC, Intel Xeon).", "HSE06 single point, 4 runs (156 atoms): 455 to 1,571 s each on 16 vCPUs (AMD EPYC, Intel Xeon)."]}